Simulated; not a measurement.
{"material": "AuSn on Si(001)", "family": "metallic compounds on silicon and germanium", "design": {"semiconductor": "Si", "face": "(001)", "contact": "AuSn"}, "name": "AuSn on Si(001)", "semiconductor": "Si", "semiconductor_face": "(001)", "contact": "AuSn", "contact_structure": "relaxed from COD 1510301", "contact_space_group": "P6_3/mmc", "spin": "none, so any magnetic order is left out", "terminating_element": null, "segregated_element": null, "method": "Periodic cells of alternating semiconductor and contact, each with two interfaces and its own orientation of the contact, which takes the strain. The learned potential PET-MAD chose each cell's endings and arrangement. Our DFT code then relaxed all but the semiconductor's middle in r²SCAN (PAW, 480 eV). A barrier joins r²SCAN's Fermi level to the bulk's HSE06 band edges through the electrostatic potential in that middle, with spin–orbit coupling in the valence edge. It and the interface energy are means of the cell's two interfaces. The interface energy is against the bulk semiconductor and the strained contact, whose strain energy is the learned potential's, at the chemical potentials given, which are in the middle of any range that is left free, and against the pure element for any added atoms. That with no reservoir has each cell at the potentials that favour it least, of those that the two crystals allow. A relaxation has settled once its forces are under 0.12 eV/Å and the next step promises under 0.03 eV, or once they are under 0.35 eV/Å and two steps have gained under 0.03 eV.", "check_against_measurements": {"summary": "This method failed its comparison with measurements on such contacts. Against published barriers of 12 compound contacts on Si and Ge, half of them sputtered nitrides and most with one reading, it was 0.30 eV off (root mean square). The difference between two contacts was 0.36 eV off, which is worse than the 0.26 eV of predicting none, and had the right sign in only 7 of 18 pairs that differ by 0.2 eV or more. Three of the nitrides, including the worst miss, had an amorphous layer at the interface, which the calculation lacks, but it fails without them too. SiGe and interface energies are unchecked. So these values are this method's, and aren't known to be a real contact's.", "properties": {}}, "notes": ["every interface is clean and at 0 K; the search lets the outer 3 to 4 Å of each crystal mix, which for a reactive metal can take up most or all of the contact, as that may be only 11 Å thick", "the search is short and can miss the lowest arrangement, and the barriers have no image lowering or band bending", "the k-mesh is shifted to leave out the zone's centre, so states at a band's very edge aren't sampled; a negative barrier means that the Fermi level lies in the band, and its size is rough", "VASP supplied the band edges' small steps from the k-mesh to the true extrema, and the spin–orbit shift"], "electron_barrier_eV": 0.65, "hole_barrier_eV": 0.47, "hse06_band_gap_eV": 1.12, "interface_energy_J_per_m2": 0.55, "interface_energy_with_no_reservoir_J_per_m2": 0.63, "values_are": "means over the cells", "cells_without_a_result": 0, "barrier_standard_error_eV": 0.07, "barrier_standard_error_is": "from the 0.14 eV by which such a contact's cells usually scatter", "chemical_potentials_against_the_elements_eV": {"Si": 0.0, "Au": -0.19, "Sn": -0.19}, "cells": [{"contact_face": "(0001)", "contact_strains_percent": [2.0, 0.9], "area_angstrom2": 118.4, "formula": "Au35Si145Sn29", "electron_barrier_eV": 0.61, "hole_barrier_eV": 0.51, "interface_energy_J_per_m2": 0.54, "k_mesh": [4, 2, 1], "largest_force_eV_per_angstrom": 0.056, "relaxation_settled": true, "thickest_mixed_layer_angstrom": 0.0, "contact_atoms": 64, "contact_atoms_over_3.6_angstrom_from_the_semiconductors": 35, "structure_from_the_learned_potential": {"lattice_angstrom": [[-7.693, 0.0, 0.0], [-3.846, -15.386, 0.0], [-0.811, 5.902, 37.42]], "species": ["Au", "Au", "Au", "Au", "Au", "Au", "Au", "Sn", "Sn", "Sn", "Sn", "Sn", "Sn", "Sn", "Au", "Au", "Au", "Au", "Au", "Au", "Au", "Si", "Si", "Si", "Si", "Si", "Si", "Si", "Si", "Si", "Si", "Si", "Si", "Si", "Si", "Si", "Si", "Si", "Si", "Si", "Si", "Si", "Si", "Si", "Si", "Si", "Si", "Si", "Si", "Si", "Si", "Si", "Si", "Si", "Si", "Si", "Si", "Si", "Si", "Si", "Si", "Si", "Si", "Si", "Si", "Si", "Si", "Si", "Si", "Si", "Si", "Si", "Si", "Si", "Si", "Si", "Si", "Si", "Si", "Si", "Si", "Si", "Si", "Si", "Si", "Si", "Si", "Si", "Si", "Si", "Si", "Si", "Si", "Si", "Si", "Si", "Si", "Si", "Si", "Si", "Si", "Si", "Si", "Si", "Si", "Si", "Si", "Si", "Si", "Si", "Si", "Si", "Si", "Si", "Si", "Si", "Si", "Si", "Si", "Si", "Si", "Si", "Si", "Si", "Si", "Si", "Si", "Si", "Si", "Si", "Si", "Si", "Si", "Si", "Si", "Si", "Si", "Si", "Si", "Si", "Si", "Si", "Si", "Si", "Si", "Si", "Si", "Si", "Si", "Si", "Si", "Si", "Si", "Si", "Si", "Si", "Si", "Si", "Si", "Si", "Si", "Si", "Si", "Si", "Si", "Si", "Sn", "Au", "Au", "Au", "Au", "Au", "Au", "Au", "Sn", "Sn", "Sn", "Sn", "Sn", "Sn", "Sn", "Au", "Au", "Au", "Au", "Au", "Au", "Au", "Sn", "Sn", "Sn", "Sn", "Sn", "Sn", "Sn", "Au", "Au", "Au", "Au", "Au", "Au", "Au", "Sn", "Sn", "Sn", "Sn", "Sn", "Sn", "Sn"], "cartesian_positions_angstrom": [[-1.541, -0.462, -15.902], [-5.382, -11.475, -15.906], [-5.31, -7.132, -15.899], [-9.241, -13.715, -15.861], [-1.493, -4.821, -15.861], [-5.376, -2.733, -15.849], [-9.273, -9.195, -15.779], [-7.897, -6.999, -14.807], [-4.074, -4.941, -14.738], [-4.142, -0.545, -14.735], [-8.092, -11.431, -14.722], [-7.943, -2.607, -14.683], [-4.12, -13.671, -14.622], [-4.126, -9.318, -14.567], [-5.756, -11.513, -13.132], [-1.892, -0.199, -13.079], [-5.78, -7.465, -13.067], [-1.977, -4.153, -13.043], [-5.833, -3.515, -13.041], [-9.684, -8.179, -13.004], [-9.614, -14.515, -12.928], [-9.551, -12.03, -12.579], [-7.717, -7.667, -11.64], [-7.668, -15.341, -11.636], [-3.899, -3.888, -11.614], [-3.841, -15.305, -11.609], [-7.745, -3.782, -11.602], [-3.891, -7.74, -11.58], [-3.916, -11.532, -11.571], [-7.534, -11.569, -11.492], [-3.864, -1.915, -10.293], [-7.714, -5.743, -10.269], [-7.688, -1.865, -10.251], [-7.663, -9.583, -10.232], [-3.86, -5.794, -10.24], [-3.86, -9.623, -10.192], [-3.872, -13.444, -10.173], [-7.591, -13.491, -10.156], [-1.936, -1.894, -8.894], [-5.79, -5.781, -8.878], [-9.586, -13.458, -8.868], [-5.766, -1.923, -8.879], [-1.931, -5.755, -8.875], [-9.6, -9.609, -8.866], [-5.771, -9.61, -8.823], [-5.731, -13.471, -8.752], [-1.929, -3.827, -7.517], [-5.774, -3.85, -7.512], [-5.76, -0.001, -7.504], [-9.614, -7.68, -7.502], [-9.602, -11.535, -7.498], [-5.775, -7.681, -7.481], [-1.916, -0.024, -7.454], [-5.77, -11.524, -7.451], [-3.85, -0.004, -6.118], [-7.697, -11.537, -6.112], [-7.698, -7.691, -6.123], [0.017, -0.008, -6.119], [-3.831, -11.535, -6.12], [-3.843, -7.689, -6.128], [-3.85, -3.844, -6.138], [-7.698, -3.843, -6.139], [-7.693, -13.462, -4.76], [-7.693, -9.616, -4.76], [-7.693, -5.77, -4.76], [-3.846, -13.462, -4.76], [-3.846, -9.616, -4.76], [-3.846, -5.77, -4.76], [-3.846, -1.923, -4.76], [-7.693, -1.923, -4.76], [-1.923, -1.923, -3.4], [-5.77, -13.462, -3.4], [-5.77, -9.616, -3.4], [-5.77, -1.923, -3.4], [-9.616, -13.462, -3.4], [-9.616, -9.616, -3.4], [-1.923, -5.77, -3.4], [-5.77, -5.77, -3.4], [-1.923, 0.0, -2.04], [-5.77, -11.539, -2.04], [-5.77, -7.693, -2.04], [-5.77, 0.0, -2.04], [-9.616, -11.539, -2.04], [-9.616, -7.693, -2.04], [-1.923, -3.846, -2.04], [-5.77, -3.846, -2.04], [-7.693, -3.846, -0.68], [0.0, 0.0, -0.68], [-3.846, -11.539, -0.68], [-3.846, -3.846, -0.68], [-3.846, 0.0, -0.68], [-7.693, -11.539, -0.68], [-7.693, -7.693, -0.68], [-3.846, -7.693, -0.68], [-7.693, -1.923, 0.68], [-3.846, -13.462, 0.68], [-3.846, -9.616, 0.68], [-3.846, -1.923, 0.68], [-7.693, -13.462, 0.68], [-7.693, -9.616, 0.68], [-7.693, -5.77, 0.68], [-3.846, -5.77, 0.68], [-5.77, -5.77, 2.04], [-5.77, -1.923, 2.04], [-9.616, -13.462, 2.04], [-1.923, -5.77, 2.04], [-1.923, -1.923, 2.04], [-5.77, -13.462, 2.04], [-5.77, -9.616, 2.04], [-9.616, -9.616, 2.04], [-5.77, -3.846, 3.4], [-5.77, 0.0, 3.4], [-9.616, -11.539, 3.4], [-1.923, -3.846, 3.4], [-1.923, 0.0, 3.4], [-5.77, -11.539, 3.4], [-5.77, -7.693, 3.4], [-9.616, -7.693, 3.4], [-3.846, -7.693, 4.76], [-3.846, -3.846, 4.76], [-3.846, 0.0, 4.76], [-7.693, -7.693, 4.76], [-7.693, -3.846, 4.76], [0.0, 0.0, 4.76], [-3.846, -11.539, 4.76], [-7.693, -11.539, 4.76], [-3.837, -5.771, 6.11], [-3.833, -1.917, 6.118], [-7.693, -13.463, 6.145], [-7.708, -5.773, 6.12], [-7.711, -1.916, 6.12], [-3.848, -13.465, 6.14], [-3.837, -9.621, 6.118], [-7.705, -9.623, 6.127], [-5.771, -1.884, 7.443], [-5.765, -5.78, 7.444], [-5.764, -9.652, 7.458], [-1.935, -5.777, 7.503], [-1.928, -1.928, 7.516], [-9.625, -9.621, 7.513], [-9.621, -13.472, 7.521], [-5.766, -13.462, 7.521], [-5.776, -3.82, 8.735], [-5.763, -7.723, 8.773], [-1.941, -3.864, 8.883], [-1.947, -7.692, 8.887], [-9.634, -11.546, 8.886], [-1.924, -0.004, 8.891], [-5.756, -11.53, 8.889], [-5.768, -0.021, 8.891], [-7.629, -3.85, 10.155], [-7.647, -7.717, 10.162], [-3.938, -3.82, 10.177], [-7.7, -11.518, 10.233], [-3.914, -7.735, 10.226], [-7.688, -15.394, 10.279], [-7.695, -0.055, 10.272], [-3.842, -11.55, 10.305], [-7.392, -5.788, 11.46], [-4.157, -5.764, 11.47], [-7.665, -9.58, 11.581], [-7.663, -13.427, 11.599], [-7.676, -2.013, 11.617], [-3.866, -1.95, 11.636], [-3.826, -13.522, 11.633], [-3.891, -9.616, 11.683], [-1.907, -5.423, 12.726], [-9.57, -9.029, 12.969], [-1.922, -2.568, 13.003], [-9.57, -13.114, 13.04], [-5.751, -13.744, 13.063], [-5.78, -1.732, 13.1], [-5.834, -9.881, 13.118], [-5.78, -5.806, 13.24], [-7.501, -7.806, 14.579], [-7.455, -12.058, 14.633], [-3.598, -1.089, 14.752], [-7.528, -3.344, 14.761], [-3.656, -14.389, 14.802], [-3.672, -10.034, 14.848], [-3.65, -5.571, 15.023], [-10.012, -12.187, 15.84], [-2.339, -7.837, 15.837], [-6.202, -1.166, 15.906], [-6.246, -14.262, 15.892], [-6.361, -5.566, 15.974], [-2.417, -3.276, 15.968], [-6.242, -9.895, 15.974], [-1.063, -1.172, 17.377], [-8.742, -14.319, 17.347], [-4.885, -12.185, 17.361], [-8.822, -5.58, 17.379], [-4.913, -3.324, 17.417], [-8.755, -9.973, 17.344], [-4.896, -7.772, 17.388], [-2.349, -3.389, 18.802], [-6.21, -1.106, 18.721], [-6.211, -14.384, 18.721], [-2.355, -7.795, 18.705], [-6.191, -5.561, 18.746], [-10.044, -12.139, 18.708], [-6.213, -10.016, 18.745], [-3.64, -1.172, 20.087], [-3.648, -14.32, 20.077], [-7.514, -12.203, 20.1], [-3.62, -5.584, 20.16], [-7.509, -3.339, 20.114], [-3.648, -9.977, 20.103], [-7.529, -7.786, 20.11]]}, "structure_relaxed_in_r2scan": {"lattice_angstrom": [[-7.693, 0.0, 0.0], [-3.846, -15.386, 0.0], [-0.666, 5.963, 37.394]], "species": ["Au", "Au", "Au", "Au", "Au", "Au", "Au", "Sn", "Sn", "Sn", "Sn", "Sn", "Sn", "Sn", "Au", "Au", "Au", "Au", "Au", "Au", "Au", "Si", "Si", "Si", "Si", "Si", "Si", "Si", "Si", "Si", "Si", "Si", "Si", "Si", "Si", "Si", "Si", "Si", "Si", "Si", "Si", "Si", "Si", "Si", "Si", "Si", "Si", "Si", "Si", "Si", "Si", "Si", "Si", "Si", "Si", "Si", "Si", "Si", "Si", "Si", "Si", "Si", "Si", "Si", "Si", "Si", "Si", "Si", "Si", "Si", "Si", "Si", "Si", "Si", "Si", "Si", "Si", "Si", "Si", "Si", "Si", "Si", "Si", "Si", "Si", "Si", "Si", "Si", "Si", "Si", "Si", "Si", "Si", "Si", "Si", "Si", "Si", "Si", "Si", "Si", "Si", "Si", "Si", "Si", "Si", "Si", "Si", "Si", "Si", "Si", "Si", "Si", "Si", "Si", "Si", "Si", "Si", "Si", "Si", "Si", "Si", "Si", "Si", "Si", "Si", "Si", "Si", "Si", "Si", "Si", "Si", "Si", "Si", "Si", "Si", "Si", "Si", "Si", "Si", "Si", "Si", "Si", "Si", "Si", "Si", "Si", "Si", "Si", "Si", "Si", "Si", "Si", "Si", "Si", "Si", "Si", "Si", "Si", "Si", "Si", "Si", "Si", "Si", "Si", "Si", "Si", "Sn", "Au", "Au", "Au", "Au", "Au", "Au", "Au", "Sn", "Sn", "Sn", "Sn", "Sn", "Sn", "Sn", "Au", "Au", "Au", "Au", "Au", "Au", "Au", "Sn", "Sn", "Sn", "Sn", "Sn", "Sn", "Sn", "Au", "Au", "Au", "Au", "Au", "Au", "Au", "Sn", "Sn", "Sn", "Sn", "Sn", "Sn", "Sn"], "cartesian_positions_angstrom": [[-1.596, -0.471, -15.886], [-5.451, -11.504, -15.939], [-5.359, -7.193, -15.888], [-9.276, -13.787, -15.831], [-1.543, -4.832, -15.812], [-5.426, -2.814, -15.822], [-9.324, -9.24, -15.738], [-7.921, -7.025, -14.795], [-4.09, -5.027, -14.678], [-4.16, -0.629, -14.695], [-8.133, -11.488, -14.684], [-7.955, -2.586, -14.639], [-4.164, -13.663, -14.562], [-4.149, -9.373, -14.489], [-5.77, -11.512, -13.157], [-1.863, -0.23, -13.066], [-5.76, -7.426, -13.044], [-1.961, -4.14, -13.011], [-5.805, -3.509, -13.01], [-9.681, -8.168, -12.96], [-9.614, -14.546, -12.938], [-9.587, -12.037, -12.529], [-7.702, -7.664, -11.628], [-7.655, -15.339, -11.636], [-3.881, -3.867, -11.58], [-3.84, -15.313, -11.579], [-7.724, -3.783, -11.581], [-3.89, -7.722, -11.555], [-3.934, -11.507, -11.573], [-7.546, -11.555, -11.504], [-3.844, -1.895, -10.281], [-7.699, -5.745, -10.26], [-7.675, -1.866, -10.235], [-7.652, -9.585, -10.235], [-3.849, -5.78, -10.228], [-3.869, -9.618, -10.19], [-3.873, -13.429, -10.189], [-7.578, -13.482, -10.172], [-1.925, -1.888, -8.882], [-5.782, -5.778, -8.87], [-9.583, -13.448, -8.889], [-5.753, -1.918, -8.875], [-1.921, -5.751, -8.872], [-9.599, -9.608, -8.879], [-5.773, -9.603, -8.816], [-5.73, -13.469, -8.759], [-1.923, -3.825, -7.514], [-5.765, -3.845, -7.51], [-5.754, 0.011, -7.513], [-9.608, -7.684, -7.509], [-9.598, -11.533, -7.509], [-5.771, -7.679, -7.475], [-1.91, -0.017, -7.454], [-5.77, -11.523, -7.454], [-3.848, -0.001, -6.12], [-7.698, -11.537, -6.114], [-7.698, -7.689, -6.123], [0.024, -0.005, -6.121], [-3.829, -11.535, -6.126], [-3.837, -7.689, -6.129], [-3.844, -3.845, -6.136], [-7.692, -3.842, -6.138], [-7.693, -13.462, -4.76], [-7.693, -9.616, -4.76], [-7.693, -5.77, -4.76], [-3.846, -13.462, -4.76], [-3.846, -9.616, -4.76], [-3.846, -5.77, -4.76], [-3.846, -1.923, -4.76], [-7.693, -1.923, -4.76], [-1.923, -1.923, -3.4], [-5.77, -13.462, -3.4], [-5.77, -9.616, -3.4], [-5.77, -1.923, -3.4], [-9.616, -13.462, -3.4], [-9.616, -9.616, -3.4], [-1.923, -5.77, -3.4], [-5.77, -5.77, -3.4], [-1.923, 0.0, -2.04], [-5.77, -11.539, -2.04], [-5.77, -7.693, -2.04], [-5.77, 0.0, -2.04], [-9.616, -11.539, -2.04], [-9.616, -7.693, -2.04], [-1.923, -3.846, -2.04], [-5.77, -3.846, -2.04], [-7.693, -3.846, -0.68], [0.0, 0.0, -0.68], [-3.846, -11.539, -0.68], [-3.846, -3.846, -0.68], [-3.846, 0.0, -0.68], [-7.693, -11.539, -0.68], [-7.693, -7.693, -0.68], [-3.846, -7.693, -0.68], [-7.693, -1.923, 0.68], [-3.846, -13.462, 0.68], [-3.846, -9.616, 0.68], [-3.846, -1.923, 0.68], [-7.693, -13.462, 0.68], [-7.693, -9.616, 0.68], [-7.693, -5.77, 0.68], [-3.846, -5.77, 0.68], [-5.77, -5.77, 2.04], [-5.77, -1.923, 2.04], [-9.616, -13.462, 2.04], [-1.923, -5.77, 2.04], [-1.923, -1.923, 2.04], [-5.77, -13.462, 2.04], [-5.77, -9.616, 2.04], [-9.616, -9.616, 2.04], [-5.77, -3.846, 3.4], [-5.77, 0.0, 3.4], [-9.616, -11.539, 3.4], [-1.923, -3.846, 3.4], [-1.923, 0.0, 3.4], [-5.77, -11.539, 3.4], [-5.77, -7.693, 3.4], [-9.616, -7.693, 3.4], [-3.846, -7.693, 4.76], [-3.846, -3.846, 4.76], [-3.846, 0.0, 4.76], [-7.693, -7.693, 4.76], [-7.693, -3.846, 4.76], [0.0, 0.0, 4.76], [-3.846, -11.539, 4.76], [-7.693, -11.539, 4.76], [-3.842, -5.771, 6.112], [-3.836, -1.919, 6.12], [-7.701, -13.462, 6.145], [-7.709, -5.773, 6.126], [-7.716, -1.918, 6.121], [-3.854, -13.465, 6.139], [-3.84, -9.622, 6.12], [-7.713, -9.623, 6.13], [-5.777, -1.888, 7.444], [-5.766, -5.78, 7.453], [-5.77, -9.652, 7.458], [-1.942, -5.778, 7.509], [-1.933, -1.931, 7.522], [-9.635, -9.623, 7.524], [-9.631, -13.472, 7.522], [-5.776, -13.463, 7.52], [-5.777, -3.818, 8.745], [-5.763, -7.728, 8.778], [-1.944, -3.867, 8.892], [-1.954, -7.691, 8.894], [-9.648, -11.552, 8.894], [-1.941, -0.002, 8.889], [-5.768, -11.53, 8.887], [-5.784, -0.024, 8.884], [-7.633, -3.866, 10.165], [-7.652, -7.717, 10.162], [-3.942, -3.814, 10.185], [-7.713, -11.524, 10.235], [-3.923, -7.734, 10.236], [-7.713, -15.395, 10.271], [-7.714, -0.054, 10.262], [-3.865, -11.556, 10.306], [-7.398, -5.808, 11.465], [-4.097, -5.755, 11.478], [-7.673, -9.583, 11.564], [-7.683, -13.436, 11.588], [-7.682, -2.013, 11.588], [-3.883, -1.937, 11.631], [-3.853, -13.529, 11.629], [-3.889, -9.625, 11.679], [-1.868, -5.424, 12.733], [-9.573, -9.038, 12.95], [-1.928, -2.513, 13.0], [-9.595, -13.11, 13.015], [-5.786, -13.766, 13.054], [-5.814, -1.714, 13.076], [-5.847, -9.846, 13.104], [-5.746, -5.778, 13.218], [-7.492, -7.804, 14.532], [-7.477, -12.032, 14.616], [-3.616, -1.022, 14.715], [-7.528, -3.369, 14.722], [-3.666, -14.409, 14.783], [-3.667, -10.018, 14.851], [-3.644, -5.52, 14.99], [-10.009, -12.19, 15.818], [-2.314, -7.801, 15.805], [-6.182, -1.172, 15.882], [-6.218, -14.224, 15.894], [-6.378, -5.588, 15.952], [-2.412, -3.222, 15.943], [-6.224, -9.895, 15.96], [-1.03, -1.176, 17.351], [-8.689, -14.29, 17.311], [-4.837, -12.201, 17.334], [-8.822, -5.571, 17.384], [-4.889, -3.293, 17.359], [-8.712, -9.962, 17.316], [-4.858, -7.778, 17.31], [-2.321, -3.377, 18.799], [-6.205, -1.06, 18.706], [-6.18, -14.391, 18.735], [-2.34, -7.811, 18.696], [-6.159, -5.557, 18.705], [-10.018, -12.14, 18.703], [-6.17, -10.073, 18.742], [-3.597, -1.176, 20.102], [-3.614, -14.291, 20.109], [-7.49, -12.223, 20.103], [-3.571, -5.587, 20.151], [-7.484, -3.316, 20.168], [-3.598, -9.96, 20.118], [-7.484, -7.795, 20.122]]}}, {"contact_face": "(0001)", "contact_strains_percent": [6.9, -1.7], "area_angstrom2": 103.6, "formula": "Au31Si127Sn24", "electron_barrier_eV": 0.64, "hole_barrier_eV": 0.48, "interface_energy_J_per_m2": 0.47, "k_mesh": [4, 2, 1], "largest_force_eV_per_angstrom": 0.071, "relaxation_settled": true, "thickest_mixed_layer_angstrom": 0.0, "contact_atoms": 55, "contact_atoms_over_3.6_angstrom_from_the_semiconductors": 29, "structure_from_the_learned_potential": {"lattice_angstrom": [[3.846, 7.693, 0.0], [-11.539, 3.846, 0.0], [-4.545, 0.768, 37.282]], "species": ["Au", "Au", "Au", "Au", "Au", "Au", "Sn", "Sn", "Sn", "Sn", "Sn", "Sn", "Au", "Au", "Au", "Au", "Au", "Au", "Si", "Si", "Si", "Si", "Si", "Si", "Si", "Si", "Si", "Si", "Si", "Si", "Si", "Si", "Si", "Si", "Si", "Si", "Si", "Si", "Si", "Si", "Si", "Si", "Si", "Si", "Si", "Si", "Si", "Si", "Si", "Si", "Si", "Si", "Si", "Si", "Si", "Si", "Si", "Si", "Si", "Si", "Si", "Si", "Si", "Si", "Si", "Si", "Si", "Si", "Si", "Si", "Si", "Si", "Si", "Si", "Si", "Si", "Si", "Si", "Si", "Si", "Si", "Si", "Si", "Si", "Si", "Si", "Si", "Si", "Si", "Si", "Si", "Si", "Si", "Si", "Si", "Si", "Si", "Si", "Si", "Si", "Si", "Si", "Si", "Si", "Si", "Si", "Si", "Si", "Si", "Si", "Si", "Si", "Si", "Si", "Si", "Si", "Si", "Si", "Si", "Si", "Si", "Si", "Si", "Si", "Si", "Si", "Si", "Si", "Si", "Si", "Si", "Si", "Si", "Si", "Si", "Si", "Si", "Si", "Si", "Si", "Si", "Si", "Si", "Si", "Si", "Au", "Au", "Au", "Au", "Au", "Au", "Au", "Sn", "Sn", "Sn", "Sn", "Sn", "Sn", "Au", "Au", "Au", "Au", "Au", "Au", "Sn", "Sn", "Sn", "Sn", "Sn", "Sn", "Au", "Au", "Au", "Au", "Au", "Au", "Sn", "Sn", "Sn", "Sn", "Sn", "Sn"], "cartesian_positions_angstrom": [[-3.783, 7.205, -14.51], [-8.288, 7.242, -14.506], [-5.843, 3.448, -14.483], [0.668, 7.355, -14.451], [-1.187, 3.491, -14.475], [-6.452, 11.09, -14.444], [-4.216, 9.859, -13.415], [1.035, 2.161, -13.376], [2.852, 5.972, -13.39], [-3.458, 2.406, -13.362], [-1.521, 6.037, -13.291], [-6.034, 6.041, -13.255], [0.095, 7.792, -11.725], [-4.035, 7.675, -11.73], [-7.941, 7.665, -11.709], [-0.408, 3.931, -11.683], [-11.243, 3.909, -11.664], [-6.788, 3.857, -11.559], [-4.289, 3.808, -11.266], [-3.785, 9.612, -10.282], [-7.734, 9.612, -10.288], [0.042, 2.0, -10.258], [-0.057, 5.844, -10.252], [-7.616, 5.764, -10.25], [-3.851, 5.851, -10.193], [-3.858, 1.836, -10.084], [-5.764, 9.641, -8.948], [1.9, 5.778, -8.904], [-9.574, 5.776, -8.906], [-1.868, 1.916, -8.849], [-1.927, 5.789, -8.838], [-5.76, 5.812, -8.811], [-1.952, 9.551, -8.785], [-9.621, 3.85, -7.53], [-9.602, 7.701, -7.521], [1.934, 7.68, -7.493], [-1.913, 3.848, -7.491], [-5.764, 7.749, -7.491], [-5.775, 3.845, -7.487], [-1.941, 7.662, -7.418], [0.01, -0.005, -6.133], [0.015, 3.846, -6.135], [-7.705, 3.846, -6.135], [-7.692, 7.706, -6.133], [0.013, 7.69, -6.116], [-3.845, 3.844, -6.129], [-3.866, 7.696, -6.099], [0.0, 1.923, -4.76], [0.0, 5.77, -4.76], [-7.693, 5.77, -4.76], [-7.693, 9.616, -4.76], [-3.846, 1.923, -4.76], [-3.846, 5.77, -4.76], [-3.846, 9.616, -4.76], [-5.77, 9.616, -3.4], [-9.616, 5.77, -3.4], [-5.77, 1.923, -3.4], [-5.77, 5.77, -3.4], [1.923, 5.77, -3.4], [-1.923, 1.923, -3.4], [-1.923, 5.77, -3.4], [-9.616, 3.846, -2.04], [-9.616, 7.693, -2.04], [-5.77, 3.846, -2.04], [-5.77, 7.693, -2.04], [1.923, 7.693, -2.04], [-1.923, 3.846, -2.04], [-1.923, 7.693, -2.04], [-3.846, 7.693, -0.68], [-7.693, 3.846, -0.68], [0.0, 7.693, -0.68], [-3.846, 3.846, -0.68], [-7.693, 7.693, -0.68], [0.0, 0.0, -0.68], [0.0, 3.846, -0.68], [-3.846, 9.616, 0.68], [-7.693, 5.77, 0.68], [-3.846, 1.923, 0.68], [-3.846, 5.77, 0.68], [-7.693, 9.616, 0.68], [0.0, 1.923, 0.68], [0.0, 5.77, 0.68], [-1.923, 5.77, 2.04], [-5.77, 1.923, 2.04], [1.923, 5.77, 2.04], [-1.923, 1.923, 2.04], [-5.77, 5.77, 2.04], [-5.77, 9.616, 2.04], [-9.616, 5.77, 2.04], [-1.923, 7.693, 3.4], [-5.77, 3.846, 3.4], [1.923, 7.693, 3.4], [-1.923, 3.846, 3.4], [-5.77, 7.693, 3.4], [-9.616, 3.846, 3.4], [-9.616, 7.693, 3.4], [0.0, 3.846, 4.76], [0.0, 7.693, 4.76], [-7.693, 7.693, 4.76], [0.0, 0.0, 4.76], [-3.846, 3.846, 4.76], [-3.846, 7.693, 4.76], [-7.693, 3.846, 4.76], [-0.002, 5.772, 6.129], [-3.844, 1.92, 6.117], [-7.703, 9.617, 6.126], [0.003, 1.92, 6.119], [-3.845, 5.771, 6.13], [-3.854, 9.614, 6.119], [-7.691, 5.769, 6.127], [-1.926, 9.604, 7.469], [-1.918, 1.904, 7.478], [-5.779, 9.617, 7.484], [-9.618, 5.763, 7.488], [-1.922, 5.77, 7.5], [1.917, 5.775, 7.5], [-5.769, 5.771, 7.495], [-1.921, 3.82, 8.834], [-5.783, 3.823, 8.83], [1.915, 3.84, 8.848], [-5.77, 7.705, 8.858], [-1.913, 7.705, 8.863], [-9.631, 3.84, 8.857], [1.924, 7.698, 8.88], [-3.854, 3.792, 10.171], [-7.7, 3.83, 10.202], [-0.009, 3.818, 10.209], [-7.704, 7.704, 10.211], [-3.84, 7.716, 10.218], [0.001, 7.711, 10.252], [3.848, 7.696, 10.255], [-3.839, 5.726, 11.479], [-7.685, 5.762, 11.543], [-0.022, 5.745, 11.559], [-7.732, 9.606, 11.62], [0.022, 1.928, 11.636], [-3.855, 9.634, 11.628], [-3.84, 1.941, 11.653], [-5.732, 5.74, 12.833], [-1.964, 5.704, 12.869], [-9.55, 5.768, 12.956], [1.854, 5.73, 12.958], [-5.809, 9.607, 12.978], [-1.893, 1.968, 13.017], [-5.78, 2.028, 13.02], [-2.327, 7.642, 14.234], [-5.46, 7.605, 14.316], [1.533, 7.663, 14.363], [-9.269, 7.677, 14.409], [-9.754, 3.835, 14.413], [-1.703, 3.911, 14.445], [-5.687, 3.977, 14.452], [-3.734, 5.625, 15.926], [-8.237, 5.617, 16.05], [0.666, 5.582, 16.04], [-1.192, 1.782, 16.169], [-6.382, 9.434, 16.193], [-1.847, 9.485, 16.208], [-4.098, 8.143, 17.139], [0.407, 8.188, 17.135], [-10.486, 4.374, 17.162], [-8.623, 8.187, 17.192], [-1.547, 4.373, 17.243], [-6.007, 4.398, 17.236], [0.852, 2.998, 18.685], [2.701, 6.845, 18.641], [-1.749, 6.881, 18.635], [-6.203, 6.87, 18.681], [-3.662, 2.99, 18.675], [-8.174, 2.977, 18.639], [-8.436, 8.114, 20.0], [-10.424, 4.242, 19.96], [0.491, 8.111, 19.998], [-3.959, 8.132, 20.02], [-1.411, 4.267, 20.003], [-5.925, 4.255, 20.004], [-8.173, 5.478, 21.366], [-6.209, 9.402, 21.389], [0.829, 5.528, 21.328], [-3.659, 5.565, 21.312], [-1.113, 1.661, 21.353], [-1.697, 9.402, 21.375]]}, "structure_relaxed_in_r2scan": {"lattice_angstrom": [[3.846, 7.693, 0.0], [-11.539, 3.846, 0.0], [-4.383, 0.609, 37.222]], "species": ["Au", "Au", "Au", "Au", "Au", "Au", "Sn", "Sn", "Sn", "Sn", "Sn", "Sn", "Au", "Au", "Au", "Au", "Au", "Au", "Si", "Si", "Si", "Si", "Si", "Si", "Si", "Si", "Si", "Si", "Si", "Si", "Si", "Si", "Si", "Si", "Si", "Si", "Si", "Si", "Si", "Si", "Si", "Si", "Si", "Si", "Si", "Si", "Si", "Si", "Si", "Si", "Si", "Si", "Si", "Si", "Si", "Si", "Si", "Si", "Si", "Si", "Si", "Si", "Si", "Si", "Si", "Si", "Si", "Si", "Si", "Si", "Si", "Si", "Si", "Si", "Si", "Si", "Si", "Si", "Si", "Si", "Si", "Si", "Si", "Si", "Si", "Si", "Si", "Si", "Si", "Si", "Si", "Si", "Si", "Si", "Si", "Si", "Si", "Si", "Si", "Si", "Si", "Si", "Si", "Si", "Si", "Si", "Si", "Si", "Si", "Si", "Si", "Si", "Si", "Si", "Si", "Si", "Si", "Si", "Si", "Si", "Si", "Si", "Si", "Si", "Si", "Si", "Si", "Si", "Si", "Si", "Si", "Si", "Si", "Si", "Si", "Si", "Si", "Si", "Si", "Si", "Si", "Si", "Si", "Si", "Si", "Au", "Au", "Au", "Au", "Au", "Au", "Au", "Sn", "Sn", "Sn", "Sn", "Sn", "Sn", "Au", "Au", "Au", "Au", "Au", "Au", "Sn", "Sn", "Sn", "Sn", "Sn", "Sn", "Au", "Au", "Au", "Au", "Au", "Au", "Sn", "Sn", "Sn", "Sn", "Sn", "Sn"], "cartesian_positions_angstrom": [[-3.832, 7.219, -14.498], [-8.275, 7.272, -14.477], [-5.891, 3.421, -14.432], [0.586, 7.355, -14.438], [-1.169, 3.494, -14.44], [-6.508, 11.113, -14.398], [-4.276, 9.861, -13.385], [1.056, 2.192, -13.347], [2.782, 5.991, -13.343], [-3.454, 2.428, -13.341], [-1.6, 6.027, -13.213], [-6.058, 6.048, -13.214], [0.154, 7.759, -11.7], [-3.936, 7.647, -11.73], [-7.962, 7.681, -11.676], [-0.428, 3.919, -11.637], [-11.225, 3.916, -11.639], [-6.807, 3.868, -11.569], [-4.267, 3.798, -11.261], [-3.77, 9.6, -10.279], [-7.715, 9.631, -10.259], [0.034, 1.992, -10.22], [-0.036, 5.835, -10.215], [-7.62, 5.77, -10.235], [-3.836, 5.823, -10.17], [-3.851, 1.829, -10.07], [-5.739, 9.634, -8.948], [1.917, 5.774, -8.887], [-9.571, 5.776, -8.893], [-1.878, 1.91, -8.832], [-1.919, 5.784, -8.825], [-5.756, 5.808, -8.816], [-1.947, 9.536, -8.781], [-9.618, 3.845, -7.531], [-9.591, 7.697, -7.511], [1.937, 7.677, -7.483], [-1.91, 3.844, -7.485], [-5.76, 7.742, -7.496], [-5.773, 3.841, -7.495], [-1.941, 7.657, -7.409], [0.015, -0.008, -6.13], [0.02, 3.846, -6.133], [-7.701, 3.844, -6.138], [-7.682, 7.706, -6.13], [0.013, 7.691, -6.111], [-3.846, 3.843, -6.132], [-3.868, 7.694, -6.097], [0.0, 1.923, -4.76], [0.0, 5.77, -4.76], [-7.693, 5.77, -4.76], [-7.693, 9.616, -4.76], [-3.846, 1.923, -4.76], [-3.846, 5.77, -4.76], [-3.846, 9.616, -4.76], [-5.77, 9.616, -3.4], [-9.616, 5.77, -3.4], [-5.77, 1.923, -3.4], [-5.77, 5.77, -3.4], [1.923, 5.77, -3.4], [-1.923, 1.923, -3.4], [-1.923, 5.77, -3.4], [-9.616, 3.846, -2.04], [-9.616, 7.693, -2.04], [-5.77, 3.846, -2.04], [-5.77, 7.693, -2.04], [1.923, 7.693, -2.04], [-1.923, 3.846, -2.04], [-1.923, 7.693, -2.04], [-3.846, 7.693, -0.68], [-7.693, 3.846, -0.68], [0.0, 7.693, -0.68], [-3.846, 3.846, -0.68], [-7.693, 7.693, -0.68], [0.0, 0.0, -0.68], [0.0, 3.846, -0.68], [-3.846, 9.616, 0.68], [-7.693, 5.77, 0.68], [-3.846, 1.923, 0.68], [-3.846, 5.77, 0.68], [-7.693, 9.616, 0.68], [0.0, 1.923, 0.68], [0.0, 5.77, 0.68], [-1.923, 5.77, 2.04], [-5.77, 1.923, 2.04], [1.923, 5.77, 2.04], [-1.923, 1.923, 2.04], [-5.77, 5.77, 2.04], [-5.77, 9.616, 2.04], [-9.616, 5.77, 2.04], [-1.923, 7.693, 3.4], [-5.77, 3.846, 3.4], [1.923, 7.693, 3.4], [-1.923, 3.846, 3.4], [-5.77, 7.693, 3.4], [-9.616, 3.846, 3.4], [-9.616, 7.693, 3.4], [0.0, 3.846, 4.76], [0.0, 7.693, 4.76], [-7.693, 7.693, 4.76], [0.0, 0.0, 4.76], [-3.846, 3.846, 4.76], [-3.846, 7.693, 4.76], [-7.693, 3.846, 4.76], [-0.004, 5.774, 6.131], [-3.845, 1.921, 6.12], [-7.702, 9.619, 6.13], [0.002, 1.921, 6.121], [-3.846, 5.774, 6.132], [-3.854, 9.615, 6.122], [-7.69, 5.77, 6.128], [-1.927, 9.609, 7.474], [-1.92, 1.913, 7.48], [-5.777, 9.622, 7.491], [-9.617, 5.768, 7.488], [-1.924, 5.78, 7.504], [1.915, 5.784, 7.504], [-5.769, 5.779, 7.501], [-1.93, 3.832, 8.834], [-5.784, 3.831, 8.833], [1.917, 3.847, 8.845], [-5.769, 7.711, 8.87], [-1.917, 7.714, 8.874], [-9.627, 3.849, 8.861], [1.923, 7.708, 8.884], [-3.861, 3.811, 10.179], [-7.696, 3.851, 10.21], [-0.012, 3.828, 10.195], [-7.708, 7.713, 10.218], [-3.84, 7.727, 10.238], [0.001, 7.726, 10.26], [3.85, 7.704, 10.254], [-3.848, 5.739, 11.499], [-7.692, 5.784, 11.56], [-0.008, 5.749, 11.542], [-7.727, 9.617, 11.618], [0.002, 1.945, 11.619], [-3.859, 9.657, 11.632], [-3.849, 1.962, 11.66], [-5.744, 5.795, 12.858], [-1.942, 5.687, 12.841], [-9.584, 5.776, 12.932], [1.863, 5.733, 12.943], [-5.808, 9.621, 12.969], [-1.902, 1.973, 13.004], [-5.788, 2.08, 13.013], [-2.239, 7.659, 14.149], [-5.298, 7.667, 14.309], [1.494, 7.672, 14.329], [-9.266, 7.675, 14.385], [-9.864, 3.863, 14.384], [-1.695, 3.918, 14.434], [-5.817, 4.02, 14.464], [-3.817, 5.64, 15.906], [-8.19, 5.604, 15.983], [0.573, 5.588, 15.982], [-1.176, 1.788, 16.146], [-6.452, 9.461, 16.166], [-1.855, 9.484, 16.178], [-4.133, 8.197, 17.062], [0.418, 8.209, 17.083], [-10.458, 4.412, 17.151], [-8.689, 8.22, 17.139], [-1.629, 4.396, 17.217], [-6.013, 4.378, 17.261], [0.884, 3.008, 18.666], [2.693, 6.854, 18.62], [-1.766, 6.889, 18.585], [-6.205, 6.865, 18.629], [-3.636, 2.968, 18.666], [-8.201, 2.987, 18.612], [-8.422, 8.073, 19.973], [-10.396, 4.226, 19.953], [0.488, 8.085, 19.965], [-3.954, 8.119, 19.96], [-1.38, 4.228, 19.973], [-5.907, 4.179, 20.002], [-8.113, 5.362, 21.371], [-6.148, 9.279, 21.38], [0.864, 5.477, 21.296], [-3.617, 5.502, 21.258], [-1.063, 1.574, 21.33], [-1.639, 9.291, 21.382]]}}, {"contact_face": "(0001)", "contact_strains_percent": [6.0, 2.0], "area_angstrom2": 88.8, "formula": "Au30Si100Sn29", "electron_barrier_eV": 0.66, "hole_barrier_eV": 0.45, "interface_energy_J_per_m2": 0.53, "k_mesh": [4, 2, 1], "largest_force_eV_per_angstrom": 0.08, "relaxation_settled": true, "thickest_mixed_layer_angstrom": 0.0, "contact_atoms": 59, "contact_atoms_over_3.6_angstrom_from_the_semiconductors": 42, "structure_from_the_learned_potential": {"lattice_angstrom": [[-7.693, 0.0, 0.0], [-3.846, -11.539, 0.0], [5.883, 5.47, 38.98]], "species": ["Au", "Au", "Au", "Au", "Au", "Sn", "Sn", "Sn", "Sn", "Sn", "Au", "Au", "Au", "Au", "Au", "Si", "Si", "Si", "Si", "Si", "Si", "Si", "Si", "Si", "Si", "Si", "Si", "Si", "Si", "Si", "Si", "Si", "Si", "Si", "Si", "Si", "Si", "Si", "Si", "Si", "Si", "Si", "Si", "Si", "Si", "Si", "Si", "Si", "Si", "Si", "Si", "Si", "Si", "Si", "Si", "Si", "Si", "Si", "Si", "Si", "Si", "Si", "Si", "Si", "Si", "Si", "Si", "Si", "Si", "Si", "Si", "Si", "Si", "Si", "Si", "Si", "Si", "Si", "Si", "Si", "Si", "Si", "Si", "Si", "Si", "Si", "Si", "Si", "Si", "Si", "Si", "Si", "Si", "Si", "Si", "Si", "Si", "Si", "Si", "Si", "Si", "Si", "Si", "Si", "Si", "Si", "Si", "Si", "Si", "Si", "Si", "Si", "Si", "Si", "Si", "Sn", "Sn", "Sn", "Au", "Sn", "Au", "Au", "Au", "Au", "Sn", "Sn", "Sn", "Sn", "Sn", "Au", "Au", "Au", "Au", "Au", "Sn", "Sn", "Sn", "Sn", "Sn", "Au", "Au", "Au", "Au", "Au", "Sn", "Sn", "Sn", "Sn", "Sn", "Au", "Au", "Au", "Au", "Au", "Sn", "Sn", "Sn", "Sn", "Sn"], "cartesian_positions_angstrom": [[-5.278, -4.017, -15.775], [-1.516, -1.626, -15.781], [-9.194, -10.892, -15.799], [-5.296, -8.586, -15.84], [-9.172, -6.347, -15.808], [-7.921, -8.632, -14.799], [-8.11, -4.029, -14.735], [-4.153, -10.859, -14.721], [-4.144, -1.668, -14.641], [-4.084, -6.31, -14.708], [-5.819, -3.793, -13.094], [-5.805, -7.929, -13.073], [-9.612, -11.393, -13.052], [-9.672, -7.263, -13.049], [-1.92, -0.85, -12.962], [-1.891, -3.344, -12.628], [-7.728, -7.716, -11.637], [-0.008, -0.032, -11.622], [-3.83, -0.083, -11.618], [-3.888, -7.626, -11.616], [-3.938, -3.822, -11.586], [-7.596, -3.795, -11.48], [-3.865, -9.603, -10.302], [-7.688, -9.649, -10.289], [-7.68, -5.794, -10.237], [-3.868, -5.746, -10.22], [-3.872, -1.931, -10.168], [-7.615, -1.879, -10.144], [-9.624, -9.633, -8.911], [-5.771, -9.606, -8.894], [-9.615, -5.769, -8.874], [-1.905, -1.92, -8.853], [-5.777, -5.766, -8.838], [-5.739, -1.904, -8.759], [-9.618, -7.706, -7.522], [-5.767, -11.525, -7.504], [-5.771, -7.7, -7.498], [-1.916, -3.849, -7.494], [-9.609, -11.503, -7.462], [-5.772, -3.854, -7.458], [-7.698, -7.696, -6.137], [-7.698, -3.85, -6.114], [-3.843, -7.698, -6.136], [-3.837, -3.851, -6.12], [-3.833, 0.011, -6.119], [-0.005, 0.008, -6.123], [-7.693, -5.77, -4.76], [-7.693, -1.923, -4.76], [-3.846, -5.77, -4.76], [-3.846, -1.923, -4.76], [-7.693, -9.616, -4.76], [-3.846, -9.616, -4.76], [-5.77, -9.616, -3.4], [-5.77, -5.77, -3.4], [-9.616, -9.616, -3.4], [-1.923, -5.77, -3.4], [-1.923, -1.923, -3.4], [-5.77, -1.923, -3.4], [-5.77, -7.693, -2.04], [-5.77, -3.846, -2.04], [-9.616, -7.693, -2.04], [-1.923, -3.846, -2.04], [-1.923, 0.0, -2.04], [-5.77, 0.0, -2.04], [0.0, 0.0, -0.68], [-3.846, -7.693, -0.68], [-3.846, 0.0, -0.68], [-7.693, -7.693, -0.68], [-7.693, -3.846, -0.68], [-3.846, -3.846, -0.68], [-3.846, -9.616, 0.68], [-3.846, -5.77, 0.68], [-7.693, -9.616, 0.68], [-7.693, -5.77, 0.68], [-7.693, -1.923, 0.68], [-3.846, -1.923, 0.68], [-5.77, -1.923, 2.04], [-9.616, -9.616, 2.04], [-1.923, -1.923, 2.04], [-5.77, -9.616, 2.04], [-5.77, -5.77, 2.04], [-1.923, -5.77, 2.04], [-5.77, 0.0, 3.4], [-9.616, -7.693, 3.4], [-1.923, 0.0, 3.4], [-5.77, -7.693, 3.4], [-5.77, -3.846, 3.4], [-1.923, -3.846, 3.4], [-3.846, -3.846, 4.76], [-3.846, 0.0, 4.76], [-7.693, -3.846, 4.76], [0.0, 0.0, 4.76], [-3.846, -7.693, 4.76], [-7.693, -7.693, 4.76], [-3.852, -1.928, 6.095], [-7.684, -9.616, 6.124], [-7.69, -1.92, 6.102], [-3.852, -9.618, 6.117], [-3.854, -5.772, 6.162], [-7.69, -5.768, 6.145], [-1.93, -1.898, 7.437], [-9.623, -9.63, 7.465], [-5.766, -1.961, 7.453], [-5.76, -9.602, 7.508], [-9.61, -5.759, 7.527], [-5.783, -5.786, 7.566], [-5.736, -0.043, 8.781], [-1.981, -0.006, 8.829], [-1.893, -3.77, 8.823], [-9.587, -7.731, 8.84], [-5.83, -3.822, 8.894], [-5.842, -7.728, 8.945], [-3.879, -0.046, 10.15], [-7.738, -3.663, 10.198], [-7.759, -7.943, 10.254], [-3.832, -11.664, 10.478], [-3.814, -7.698, 10.595], [-3.822, -3.62, 10.55], [-8.046, -9.817, 11.737], [-8.088, -5.791, 11.71], [-7.514, -2.249, 12.138], [-3.666, -1.383, 12.111], [-3.383, -9.752, 12.288], [-3.209, -5.625, 12.237], [-2.158, -3.208, 13.696], [-2.036, -7.777, 13.796], [-5.966, -0.567, 13.715], [-5.936, -10.0, 13.657], [-5.911, -5.502, 13.703], [-7.144, -3.158, 14.755], [-3.324, -0.772, 14.823], [-3.409, -10.02, 15.077], [-7.138, -7.792, 14.831], [-3.358, -5.462, 15.008], [-0.795, -0.833, 16.264], [-8.428, -10.019, 16.384], [-4.669, -7.732, 16.339], [-8.413, -5.441, 16.299], [-4.628, -3.087, 16.262], [-7.224, -3.107, 17.559], [-3.376, -0.791, 17.607], [-3.384, -10.052, 17.782], [-7.244, -7.7, 17.674], [-3.388, -5.379, 17.713], [-5.984, -0.85, 18.992], [-6.011, -10.038, 19.05], [-2.128, -7.713, 19.058], [-6.013, -5.41, 19.026], [-2.13, -3.08, 18.97], [-7.279, -3.142, 20.343], [-3.418, -0.809, 20.368], [-3.388, -10.051, 20.485], [-7.227, -7.741, 20.42], [-3.416, -5.423, 20.426], [-0.782, -0.865, 21.693], [-8.413, -10.054, 21.729], [-4.626, -7.726, 21.793], [-8.471, -5.437, 21.691], [-4.634, -3.098, 21.658]]}, "structure_relaxed_in_r2scan": {"lattice_angstrom": [[-7.693, 0.0, 0.0], [-3.846, -11.539, 0.0], [5.976, 5.203, 38.974]], "species": ["Au", "Au", "Au", "Au", "Au", "Sn", "Sn", "Sn", "Sn", "Sn", "Au", "Au", "Au", "Au", "Au", "Si", "Si", "Si", "Si", "Si", "Si", "Si", "Si", "Si", "Si", "Si", "Si", "Si", "Si", "Si", "Si", "Si", "Si", "Si", "Si", "Si", "Si", "Si", "Si", "Si", "Si", "Si", "Si", "Si", "Si", "Si", "Si", "Si", "Si", "Si", "Si", "Si", "Si", "Si", "Si", "Si", "Si", "Si", "Si", "Si", "Si", "Si", "Si", "Si", "Si", "Si", "Si", "Si", "Si", "Si", "Si", "Si", "Si", "Si", "Si", "Si", "Si", "Si", "Si", "Si", "Si", "Si", "Si", "Si", "Si", "Si", "Si", "Si", "Si", "Si", "Si", "Si", "Si", "Si", "Si", "Si", "Si", "Si", "Si", "Si", "Si", "Si", "Si", "Si", "Si", "Si", "Si", "Si", "Si", "Si", "Si", "Si", "Si", "Si", "Si", "Sn", "Sn", "Sn", "Au", "Sn", "Au", "Au", "Au", "Au", "Sn", "Sn", "Sn", "Sn", "Sn", "Au", "Au", "Au", "Au", "Au", "Sn", "Sn", "Sn", "Sn", "Sn", "Au", "Au", "Au", "Au", "Au", "Sn", "Sn", "Sn", "Sn", "Sn", "Au", "Au", "Au", "Au", "Au", "Sn", "Sn", "Sn", "Sn", "Sn"], "cartesian_positions_angstrom": [[-5.281, -4.09, -15.799], [-1.536, -1.602, -15.752], [-9.204, -10.937, -15.777], [-5.341, -8.536, -15.839], [-9.173, -6.382, -15.772], [-7.941, -8.678, -14.733], [-8.153, -4.018, -14.684], [-4.158, -10.8, -14.673], [-4.164, -1.73, -14.548], [-4.078, -6.31, -14.637], [-5.829, -3.766, -13.122], [-5.797, -7.979, -13.055], [-9.582, -11.346, -13.033], [-9.663, -7.233, -13.003], [-1.922, -0.822, -12.979], [-1.935, -3.35, -12.581], [-7.722, -7.729, -11.623], [0.0, -0.031, -11.628], [-3.831, -0.087, -11.581], [-3.896, -7.643, -11.601], [-3.966, -3.828, -11.572], [-7.605, -3.814, -11.493], [-3.85, -9.62, -10.294], [-7.68, -9.655, -10.271], [-7.674, -5.796, -10.24], [-3.881, -5.75, -10.223], [-3.872, -1.942, -10.164], [-7.601, -1.888, -10.163], [-9.618, -9.639, -8.901], [-5.762, -9.609, -8.89], [-9.619, -5.771, -8.886], [-1.897, -1.93, -8.868], [-5.78, -5.776, -8.834], [-5.743, -1.907, -8.759], [-9.616, -7.705, -7.529], [-5.759, -11.534, -7.513], [-5.768, -7.706, -7.492], [-1.91, -3.852, -7.504], [-9.608, -11.507, -7.46], [-5.774, -3.859, -7.46], [-7.699, -7.697, -6.137], [-7.699, -3.851, -6.115], [-3.838, -7.698, -6.136], [-3.834, -3.851, -6.126], [-3.828, 0.009, -6.124], [-0.004, 0.006, -6.123], [-7.693, -5.77, -4.76], [-7.693, -1.923, -4.76], [-3.846, -5.77, -4.76], [-3.846, -1.923, -4.76], [-7.693, -9.616, -4.76], [-3.846, -9.616, -4.76], [-5.77, -9.616, -3.4], [-5.77, -5.77, -3.4], [-9.616, -9.616, -3.4], [-1.923, -5.77, -3.4], [-1.923, -1.923, -3.4], [-5.77, -1.923, -3.4], [-5.77, -7.693, -2.04], [-5.77, -3.846, -2.04], [-9.616, -7.693, -2.04], [-1.923, -3.846, -2.04], [-1.923, 0.0, -2.04], [-5.77, 0.0, -2.04], [0.0, 0.0, -0.68], [-3.846, -7.693, -0.68], [-3.846, 0.0, -0.68], [-7.693, -7.693, -0.68], [-7.693, -3.846, -0.68], [-3.846, -3.846, -0.68], [-3.846, -9.616, 0.68], [-3.846, -5.77, 0.68], [-7.693, -9.616, 0.68], [-7.693, -5.77, 0.68], [-7.693, -1.923, 0.68], [-3.846, -1.923, 0.68], [-5.77, -1.923, 2.04], [-9.616, -9.616, 2.04], [-1.923, -1.923, 2.04], [-5.77, -9.616, 2.04], [-5.77, -5.77, 2.04], [-1.923, -5.77, 2.04], [-5.77, 0.0, 3.4], [-9.616, -7.693, 3.4], [-1.923, 0.0, 3.4], [-5.77, -7.693, 3.4], [-5.77, -3.846, 3.4], [-1.923, -3.846, 3.4], [-3.846, -3.846, 4.76], [-3.846, 0.0, 4.76], [-7.693, -3.846, 4.76], [0.0, 0.0, 4.76], [-3.846, -7.693, 4.76], [-7.693, -7.693, 4.76], [-3.851, -1.924, 6.099], [-7.682, -9.616, 6.128], [-7.691, -1.919, 6.111], [-3.848, -9.619, 6.116], [-3.853, -5.771, 6.161], [-7.687, -5.766, 6.149], [-1.934, -1.9, 7.449], [-9.622, -9.624, 7.471], [-5.76, -1.953, 7.464], [-5.751, -9.599, 7.505], [-9.608, -5.76, 7.527], [-5.778, -5.78, 7.566], [-5.739, -0.03, 8.792], [-1.984, 0.0, 8.836], [-1.903, -3.778, 8.826], [-9.591, -7.723, 8.845], [-5.817, -3.818, 8.902], [-5.821, -7.724, 8.933], [-3.876, 0.0, 10.151], [-7.735, -3.683, 10.18], [-7.737, -7.938, 10.21], [-3.84, -11.678, 10.456], [-3.816, -7.707, 10.582], [-3.817, -3.647, 10.55], [-8.128, -9.761, 11.715], [-8.062, -5.799, 11.669], [-7.539, -2.265, 12.117], [-3.684, -1.392, 12.083], [-3.424, -9.786, 12.291], [-3.196, -5.65, 12.244], [-2.141, -3.239, 13.616], [-1.948, -7.832, 13.68], [-5.959, -0.52, 13.626], [-5.948, -10.009, 13.581], [-5.884, -5.501, 13.626], [-7.152, -3.141, 14.732], [-3.323, -0.798, 14.801], [-3.424, -9.955, 15.084], [-7.096, -7.765, 14.834], [-3.384, -5.459, 15.0], [-0.789, -0.796, 16.259], [-8.46, -10.025, 16.347], [-4.688, -7.711, 16.348], [-8.475, -5.454, 16.352], [-4.672, -3.094, 16.256], [-7.225, -3.156, 17.534], [-3.38, -0.794, 17.589], [-3.325, -10.147, 17.796], [-7.253, -7.737, 17.672], [-3.412, -5.38, 17.708], [-5.935, -0.9, 18.98], [-5.985, -10.038, 19.064], [-2.134, -7.701, 18.993], [-5.986, -5.422, 19.058], [-2.117, -3.079, 18.962], [-7.299, -3.094, 20.34], [-3.404, -0.742, 20.391], [-3.463, -9.934, 20.507], [-7.269, -7.685, 20.43], [-3.388, -5.332, 20.448], [-0.794, -0.908, 21.73], [-8.439, -10.031, 21.674], [-4.67, -7.717, 21.775], [-8.475, -5.463, 21.702], [-4.665, -3.06, 21.606]]}}, {"contact_face": "(10-10)", "contact_strains_percent": [-3.0, -6.3], "area_angstrom2": 88.8, "formula": "Au30Si95Sn24", "electron_barrier_eV": 0.69, "hole_barrier_eV": 0.43, "interface_energy_J_per_m2": 0.67, "k_mesh": [6, 2, 1], "largest_force_eV_per_angstrom": 0.072, "relaxation_settled": true, "thickest_mixed_layer_angstrom": 0.1, "contact_atoms": 54, "contact_atoms_over_3.6_angstrom_from_the_semiconductors": 35, "structure_from_the_learned_potential": {"lattice_angstrom": [[3.846, 3.846, 0.0], [-11.539, 11.539, 0.0], [-2.627, 0.678, 35.576]], "species": ["Sn", "Sn", "Sn", "Sn", "Sn", "Sn", "Sn", "Sn", "Au", "Au", "Au", "Au", "Au", "Au", "Si", "Si", "Si", "Si", "Si", "Si", "Si", "Si", "Si", "Si", "Si", "Si", "Si", "Si", "Si", "Si", "Si", "Si", "Si", "Si", "Si", "Si", "Si", "Si", "Si", "Si", "Si", "Si", "Si", "Si", "Si", "Si", "Si", "Si", "Si", "Si", "Si", "Si", "Si", "Si", "Si", "Si", "Si", "Si", "Si", "Si", "Si", "Si", "Si", "Si", "Si", "Si", "Si", "Si", "Si", "Si", "Si", "Si", "Si", "Si", "Si", "Si", "Si", "Si", "Si", "Si", "Si", "Si", "Si", "Si", "Si", "Si", "Si", "Si", "Si", "Si", "Si", "Si", "Si", "Si", "Si", "Si", "Si", "Si", "Si", "Si", "Si", "Si", "Si", "Si", "Si", "Si", "Si", "Au", "Si", "Si", "Au", "Au", "Au", "Au", "Au", "Au", "Au", "Sn", "Sn", "Sn", "Sn", "Sn", "Sn", "Sn", "Sn", "Au", "Au", "Au", "Au", "Au", "Au", "Au", "Au", "Sn", "Sn", "Sn", "Sn", "Sn", "Sn", "Sn", "Sn", "Au", "Au", "Au", "Au", "Au", "Au", "Au", "Au"], "cartesian_positions_angstrom": [[-9.186, 10.694, -14.093], [-5.965, 8.425, -14.03], [-3.142, 5.306, -14.175], [-0.76, 2.308, -14.058], [-0.124, 5.773, -13.498], [-5.735, 11.568, -13.169], [2.361, 2.437, -13.002], [-2.433, 9.021, -13.052], [-8.127, 11.635, -11.744], [-7.234, 7.574, -11.725], [0.142, 3.743, -11.738], [-0.166, 7.838, -11.75], [-4.327, 7.683, -11.54], [-11.114, 11.565, -11.576], [-7.686, 9.614, -10.387], [0.006, 5.792, -10.327], [-3.859, 9.63, -10.153], [-7.672, 13.452, -10.186], [-3.885, 5.778, -10.148], [0.054, 1.936, -10.152], [-1.894, 5.782, -8.895], [-1.939, 1.927, -8.899], [-5.835, 9.642, -8.891], [-9.547, 9.596, -8.904], [-1.942, 9.584, -8.791], [-9.578, 13.501, -8.804], [-1.918, 3.852, -7.521], [-5.771, 11.546, -7.495], [-9.588, 11.525, -7.507], [-5.794, 7.713, -7.496], [-1.92, 7.66, -7.456], [1.926, 3.886, -7.466], [-7.701, 7.694, -6.122], [-7.686, 11.539, -6.123], [-3.83, 3.845, -6.124], [-3.863, 7.69, -6.126], [-11.519, 11.543, -6.131], [-0.008, 3.849, -6.126], [-7.693, 9.616, -4.76], [-7.693, 13.462, -4.76], [-3.846, 5.77, -4.76], [-3.846, 9.616, -4.76], [0.0, 1.923, -4.76], [0.0, 5.77, -4.76], [-5.77, 5.77, -3.4], [-5.77, 9.616, -3.4], [-1.923, 1.923, -3.4], [-1.923, 5.77, -3.4], [-9.616, 9.616, -3.4], [-9.616, 13.462, -3.4], [-5.77, 7.693, -2.04], [-5.77, 11.539, -2.04], [-1.923, 3.846, -2.04], [-1.923, 7.693, -2.04], [-9.616, 11.539, -2.04], [1.923, 3.846, -2.04], [-3.846, 3.846, -0.68], [-3.846, 7.693, -0.68], [-11.539, 11.539, -0.68], [0.0, 3.846, -0.68], [-7.693, 7.693, -0.68], [-7.693, 11.539, -0.68], [-3.846, 5.77, 0.68], [-3.846, 9.616, 0.68], [0.0, 1.923, 0.68], [0.0, 5.77, 0.68], [-7.693, 9.616, 0.68], [-7.693, 13.462, 0.68], [-1.923, 1.923, 2.04], [-1.923, 5.77, 2.04], [-9.616, 9.616, 2.04], [-9.616, 13.462, 2.04], [-5.77, 5.77, 2.04], [-5.77, 9.616, 2.04], [-1.923, 3.846, 3.4], [-1.923, 7.693, 3.4], [-9.616, 11.539, 3.4], [1.923, 3.846, 3.4], [-5.77, 7.693, 3.4], [-5.77, 11.539, 3.4], [-11.539, 11.539, 4.76], [0.0, 3.846, 4.76], [-7.693, 7.693, 4.76], [-7.693, 11.539, 4.76], [-3.846, 3.846, 4.76], [-3.846, 7.693, 4.76], [0.008, 1.923, 6.134], [-0.059, 5.765, 6.112], [-7.686, 9.623, 6.137], [-7.675, 13.462, 6.101], [-3.852, 5.766, 6.132], [-3.834, 9.615, 6.137], [1.866, 5.727, 7.425], [-9.626, 9.665, 7.489], [-5.755, 9.611, 7.506], [-9.564, 13.468, 7.486], [-1.957, 5.778, 7.536], [-1.91, 9.587, 7.516], [-1.987, 3.778, 8.8], [-5.745, 11.582, 8.823], [2.003, 3.849, 8.842], [-5.695, 7.668, 8.877], [-9.626, 11.573, 8.892], [-1.967, 7.697, 8.961], [-0.0, 3.393, 9.984], [-7.658, 7.686, 10.145], [-7.655, 11.586, 10.205], [0.005, 0.696, 10.252], [0.003, 7.588, 10.269], [-3.871, 7.724, 10.396], [-0.065, 5.418, 11.382], [-7.137, 9.605, 11.525], [-4.327, 9.782, 11.734], [-3.62, 5.705, 11.758], [-7.58, 13.381, 11.868], [-9.486, 11.433, 12.126], [-0.408, 2.694, 12.25], [-5.225, 12.313, 13.148], [-2.911, 3.425, 13.191], [3.399, 4.093, 13.456], [-2.114, 9.472, 13.296], [-5.706, 9.146, 14.114], [-2.641, 6.592, 14.222], [0.463, 3.69, 14.574], [-8.468, 12.256, 14.553], [0.64, 1.191, 15.919], [-2.018, 4.189, 15.995], [-5.088, 6.892, 15.675], [-7.984, 9.75, 15.726], [2.682, 2.999, 16.265], [-0.206, 6.206, 15.526], [-3.342, 8.96, 15.916], [-5.934, 11.542, 15.814], [-10.226, 10.211, 17.337], [-1.765, 1.727, 17.329], [-4.598, 4.582, 17.137], [-7.398, 7.474, 17.362], [1.536, 2.106, 18.648], [-0.865, 5.12, 18.383], [-4.167, 7.859, 18.366], [-6.897, 10.671, 18.364], [-1.04, 2.669, 19.803], [-3.369, 5.254, 19.568], [-6.304, 8.428, 20.102], [-9.382, 11.288, 19.883], [1.166, 4.332, 20.39], [-1.751, 7.547, 19.664], [-4.453, 10.434, 19.829], [-7.206, 12.981, 19.834]]}, "structure_relaxed_in_r2scan": {"lattice_angstrom": [[3.846, 3.846, 0.0], [-11.539, 11.539, 0.0], [-2.651, 0.662, 35.535]], "species": ["Sn", "Sn", "Sn", "Sn", "Sn", "Sn", "Sn", "Sn", "Au", "Au", "Au", "Au", "Au", "Au", "Si", "Si", "Si", "Si", "Si", "Si", "Si", "Si", "Si", "Si", "Si", "Si", "Si", "Si", "Si", "Si", "Si", "Si", "Si", "Si", "Si", "Si", "Si", "Si", "Si", "Si", "Si", "Si", "Si", "Si", "Si", "Si", "Si", "Si", "Si", "Si", "Si", "Si", "Si", "Si", "Si", "Si", "Si", "Si", "Si", "Si", "Si", "Si", "Si", "Si", "Si", "Si", "Si", "Si", "Si", "Si", "Si", "Si", "Si", "Si", "Si", "Si", "Si", "Si", "Si", "Si", "Si", "Si", "Si", "Si", "Si", "Si", "Si", "Si", "Si", "Si", "Si", "Si", "Si", "Si", "Si", "Si", "Si", "Si", "Si", "Si", "Si", "Si", "Si", "Si", "Si", "Si", "Si", "Au", "Si", "Si", "Au", "Au", "Au", "Au", "Au", "Au", "Au", "Sn", "Sn", "Sn", "Sn", "Sn", "Sn", "Sn", "Sn", "Au", "Au", "Au", "Au", "Au", "Au", "Au", "Au", "Sn", "Sn", "Sn", "Sn", "Sn", "Sn", "Sn", "Sn", "Au", "Au", "Au", "Au", "Au", "Au", "Au", "Au"], "cartesian_positions_angstrom": [[-9.205, 10.732, -14.092], [-5.973, 8.41, -14.019], [-3.113, 5.268, -14.151], [-0.776, 2.361, -14.068], [-0.14, 5.769, -13.483], [-5.753, 11.574, -13.172], [2.39, 2.491, -12.996], [-2.423, 9.034, -13.03], [-8.124, 11.644, -11.72], [-7.264, 7.581, -11.705], [0.135, 3.721, -11.719], [-0.174, 7.835, -11.719], [-4.312, 7.703, -11.499], [-11.063, 11.529, -11.482], [-7.692, 9.617, -10.362], [-0.001, 5.778, -10.326], [-3.856, 9.655, -10.121], [-7.681, 13.415, -10.129], [-3.878, 5.773, -10.132], [0.037, 1.935, -10.133], [-1.89, 5.778, -8.893], [-1.955, 1.917, -8.898], [-5.841, 9.639, -8.882], [-9.544, 9.586, -8.884], [-1.938, 9.591, -8.781], [-9.594, 13.483, -8.785], [-1.92, 3.847, -7.521], [-5.77, 11.538, -7.484], [-9.593, 11.512, -7.496], [-5.794, 7.715, -7.494], [-1.913, 7.658, -7.459], [1.916, 3.88, -7.465], [-7.698, 7.693, -6.119], [-7.689, 11.538, -6.119], [-3.83, 3.844, -6.124], [-3.861, 7.691, -6.13], [-11.524, 11.542, -6.131], [-0.011, 3.848, -6.125], [-7.693, 9.616, -4.76], [-7.693, 13.462, -4.76], [-3.846, 5.77, -4.76], [-3.846, 9.616, -4.76], [0.0, 1.923, -4.76], [0.0, 5.77, -4.76], [-5.77, 5.77, -3.4], [-5.77, 9.616, -3.4], [-1.923, 1.923, -3.4], [-1.923, 5.77, -3.4], [-9.616, 9.616, -3.4], [-9.616, 13.462, -3.4], [-5.77, 7.693, -2.04], [-5.77, 11.539, -2.04], [-1.923, 3.846, -2.04], [-1.923, 7.693, -2.04], [-9.616, 11.539, -2.04], [1.923, 3.846, -2.04], [-3.846, 3.846, -0.68], [-3.846, 7.693, -0.68], [-11.539, 11.539, -0.68], [0.0, 3.846, -0.68], [-7.693, 7.693, -0.68], [-7.693, 11.539, -0.68], [-3.846, 5.77, 0.68], [-3.846, 9.616, 0.68], [0.0, 1.923, 0.68], [0.0, 5.77, 0.68], [-7.693, 9.616, 0.68], [-7.693, 13.462, 0.68], [-1.923, 1.923, 2.04], [-1.923, 5.77, 2.04], [-9.616, 9.616, 2.04], [-9.616, 13.462, 2.04], [-5.77, 5.77, 2.04], [-5.77, 9.616, 2.04], [-1.923, 3.846, 3.4], [-1.923, 7.693, 3.4], [-9.616, 11.539, 3.4], [1.923, 3.846, 3.4], [-5.77, 7.693, 3.4], [-5.77, 11.539, 3.4], [-11.539, 11.539, 4.76], [0.0, 3.846, 4.76], [-7.693, 7.693, 4.76], [-7.693, 11.539, 4.76], [-3.846, 3.846, 4.76], [-3.846, 7.693, 4.76], [-0.002, 1.927, 6.13], [-0.054, 5.768, 6.115], [-7.683, 9.621, 6.132], [-7.686, 13.457, 6.094], [-3.843, 5.768, 6.13], [-3.832, 9.619, 6.136], [1.875, 5.738, 7.435], [-9.635, 9.651, 7.47], [-5.757, 9.613, 7.498], [-9.58, 13.468, 7.475], [-1.952, 5.788, 7.541], [-1.902, 9.596, 7.511], [-1.968, 3.796, 8.808], [-5.762, 11.579, 8.815], [2.018, 3.845, 8.825], [-5.692, 7.682, 8.866], [-9.63, 11.554, 8.848], [-1.962, 7.714, 8.956], [0.021, 3.44, 9.991], [-7.666, 7.688, 10.109], [-7.694, 11.553, 10.185], [0.022, 0.571, 10.282], [0.009, 7.623, 10.263], [-3.868, 7.766, 10.381], [-0.108, 5.472, 11.374], [-7.167, 9.589, 11.523], [-4.303, 9.824, 11.728], [-3.613, 5.746, 11.737], [-7.568, 13.312, 11.866], [-9.499, 11.38, 12.174], [-0.398, 2.627, 12.19], [-5.222, 12.321, 13.182], [-2.841, 3.467, 13.171], [3.348, 4.052, 13.42], [-2.086, 9.48, 13.282], [-5.733, 9.166, 14.094], [-2.63, 6.636, 14.21], [0.501, 3.666, 14.512], [-8.463, 12.284, 14.59], [0.598, 1.21, 15.842], [-1.972, 4.139, 15.989], [-5.049, 6.895, 15.634], [-7.97, 9.773, 15.733], [2.682, 2.984, 16.354], [-0.207, 6.196, 15.436], [-3.361, 9.007, 15.961], [-5.875, 11.523, 15.848], [-10.202, 10.216, 17.312], [-1.786, 1.711, 17.338], [-4.582, 4.574, 17.073], [-7.327, 7.514, 17.388], [1.481, 2.107, 18.673], [-0.838, 5.139, 18.34], [-4.207, 7.819, 18.38], [-6.894, 10.668, 18.381], [-1.06, 2.724, 19.795], [-3.316, 5.198, 19.51], [-6.301, 8.405, 20.18], [-9.421, 11.28, 19.856], [1.162, 4.378, 20.338], [-1.77, 7.564, 19.617], [-4.443, 10.394, 19.789], [-7.248, 12.982, 19.818]]}}], "notes_on_the_results": {"notes": ["the search could add or remove atoms at the chemical potentials given, as if from a reservoir, and the interface energy includes what that gained; had the two crystals been their only source, with pure elements left over, the same cells would give 0.63 J/m², or less if those elements reacted in turn"]}, "run_times": ["structure search with the learned potential PET-MAD, 4 runs (149 to 209 atoms): 544 to 1,104 s each on 16 vCPUs (AMD EPYC, Intel Xeon).", "r²SCAN relaxation in our DFT code, 4 runs (149 to 209 atoms): 170 to 512 s each on 16 vCPUs (AMD EPYC, Intel Xeon).", "r²SCAN single point in our DFT code (209 atoms): 1,495 s on 16 vCPUs (Intel Xeon).", "r²SCAN single point in our DFT code, 3 runs (149 to 182 atoms): 152 to 430 s each on 16 vCPUs (AMD EPYC, Intel Xeon)."]}